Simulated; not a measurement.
{"formula": "C9H13AgBr2N4S", "space_group": "P-1", "property": "refractive index and optical absorption", "method": {"name": "r²SCAN+rVV10 by independent particles, moved to HSE06's gap, without excitons, local fields, phonons or spin–orbit coupling", "program": "dft", "known_error": "In our tests on three crystals of molecules or rare-gas atoms the refractive index was 6 to 9% too high, partly because their relaxed cells are denser than the measured ones."}, "notes": ["Local fields, which are strong in a molecule or a molecular ion, would lower the index most along its bonds, and can halve the birefringence.", "The onsets rest on HSE06's gap, which is too narrow in such crystals, and leave out excitons, which lower a real edge and so take back much of that error, or reverse it. In our two tests, that gap lay 0.3 and 0.4 eV above the measured edge of absorption.", "Coordinates of k are in the reciprocal axes of the conventional cell.", "The remaining notes are on the crystal's structure and ground state.", "r²SCAN+rVV10 puts Cu's and Ag's filled d levels too high, so such a compound's gap is typically 0.6 to 1.1 eV too narrow, and can close."], "structure": {"cell": {"a": 9.312, "b": 9.339, "c": 10.172, "alpha": 66.6, "beta": 68.75, "gamma": 64.39}, "sites": [["Ag", "2i", 0.0086, 0.4216, 0.1615], ["C", "2i", 0.089, 0.8525, 0.2869], ["C", "2i", 0.1622, 0.9224, 0.6427], ["C", "2i", 0.196, 0.0895, 0.7241], ["C", "2i", 0.3453, 0.9765, 0.6886], ["C", "2i", 0.3811, 0.207, 0.9037], ["C", "2i", 0.3868, 0.4781, 0.7231], ["C", "2i", 0.4319, 0.4839, 0.206], ["C", "2i", 0.4532, 0.6292, 0.1171], ["C", "2i", 0.4503, 0.7374, 0.584], ["N", "2i", 0.0848, 0.0525, 0.6952], ["N", "2i", 0.3213, 0.8739, 0.6377], ["N", "2i", 0.4368, 0.3482, 0.838], ["N", "2i", 0.4692, 0.5812, 0.696], ["H", "2i", 0.1104, 0.7526, 0.3879], ["H", "2i", 0.1061, 0.8636, 0.6128], ["H", "2i", 0.1262, 0.8008, 0.1962], ["H", "2i", 0.1554, 0.9348, 0.2635], ["H", "2i", 0.1578, 0.1926, 0.7663], ["H", "2i", 0.2495, 0.2496, 0.9143], ["H", "2i", 0.3559, 0.4214, 0.2095], ["H", "2i", 0.4001, 0.7175, 0.0259], ["H", "2i", 0.4048, 0.1458, 0.0133], ["H", "2i", 0.4199, 0.7304, 0.4934], ["H", "2i", 0.4662, 0.9571, 0.6946], ["H", "2i", 0.4354, 0.2372, 0.4537], ["H", "2i", 0.4451, 0.1216, 0.8359], ["S", "2i", 0.2511, 0.5072, 0.6327], ["Br", "2i", 0.1038, 0.6842, 0.9916], ["Br", "2i", 0.2286, 0.1677, 0.3058]], "relaxed_in": "r²SCAN+rVV10", "starting_structure": "a measured one from the Crystallography Open Database"}, "values": {"refractive_index_at_long_wavelengths": 1.77, "electronic_permittivity": 3.14, "refractive_index_at_589_nm": 1.82, "refractive_index_at_589_nm_by_polarisation": {"at 35° from c": 1.72, "nearly perpendicular to the ac plane": 1.81, "at 15° from a": 1.92}, "birefringence_at_long_wavelengths": 0.176, "birefringence_at_589_nm": 0.203, "abbe_number": 24, "onset_of_direct_absorption_at_1_per_μm_eV": 4.17, "onset_above_band_gap_eV": 0.04, "onset_of_direct_absorption_at_10_per_μm_eV": 4.29, "direct_absorption_at_589_nm_per_μm": 0, "efficiency_of_an_ideal_solar_cell_0.5_μm_thick_by_direct_absorption_percent": 0.0}, "ground_state": {"method": "r²SCAN+rVV10", "program": "dft", "energy_above_hull_meV_per_atom": 214, "magnetic_order": "none"}, "notes_on_the_results": {"notes": ["Every transition is moved up by 0.88 eV, which makes the least direct gap 4.17 eV, as in HSE06. The band gap in HSE06 is 4.14 eV, and without phonons nothing is absorbed between the two.", "The transition across r²SCAN+rVV10's least direct gap, at a point near k = (0.31, 0.31, −0.32), is weak: its Kane energy 2|p|²/m is 0.05 eV, as a mean over polarisations. The first transition at that point whose mean Kane energy is 1 eV or more lies 0.49 eV higher.", "Some polarisation reaches 1 per μm at 4.17 eV, and at 4.37 eV all of them do, a spread of 0.20 eV. The first polarisation lies along a and the last at 56° from c, 89° apart.", "Up to 11 eV, the mean ε₂, smoothed by 0.1 eV, has peaks of 2.5 at 4.7 eV, 1.9 at 6.4 eV, 3.5 at 7.5 eV and 3.3 at 8.3 eV."]}, "run_times": {"this_property": ["HSE06 single point with band energies (60 atoms, 8 k-points, bands at 5 k-points): 56 s on 32 vCPUs (Intel Xeon).", "r²SCAN+rVV10 single point with independent-particle optics (60 atoms, 3×3×3 k-mesh, 269 bands, k·p interpolation between the k-points): 82 s on 16 vCPUs (Intel Xeon).", "r²SCAN+rVV10 single point with independent-particle optics (60 atoms, 3×3×3 k-mesh, 1 k-point for the optics, 89 empty bands): 53 s on 16 vCPUs (Intel Xeon).", "Together these used 66 vCPU-minutes."]}}